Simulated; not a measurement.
{"layers_of": "OH", "formula": "HO", "series": "Only the coverage changes.", "face": "Al₃Ti(110)", "about": "Part of a network of reactions for the thermal atomic layer deposition of Al3Ti on itself. The slab was cut from the crystal at rev-vdW-DF2's lattice (a = 3.833, c = 8.610 Å), and is 8.1 Å thick, with its lowest 57% of atoms held and Al outermost. In rev-vdW-DF2 it had the lowest surface energy of 23 endings of 9 low-index faces that aren't polar, each in its smallest cell, at chemical potentials midway between those of the film's equilibria with its two neighbouring solids. In rev-vdW-DF2's tests of this slab with Cl, CO and an adatom, a finer k-mesh than the energies' moved an energy of adsorption by up to 0.03 eV (1.9%), a wider cell (where the site was the same) by 0.007 eV (0.5%), and more held layers by 0.07 eV (4.5%), where the percentages are of those energies' mean size.", "method": "Plane-wave PAW DFT in our DFT code. rev-vdW-DF2 made the structures and vibrations, from starts that learned potentials proposed, and r²SCAN+rVV10, optB88-vdW and RPBE are single points on those structures. optB88-vdW is close kin to rev-vdW-DF2, so their agreement shows little. RPBE has no dispersion, so it binds large fragments too weakly, to the slab and to each other. A star marks what is adsorbed. Energies are electronic, with no zero-point energy unless they say so. PET-MAD ran with D3 dispersion. The slab is Al66Ti18, with its lowest 48 atoms held, in a cell of 1.40 nm² by 25 Å, with a dipole correction. Its k-mesh is 2×2 shifted for structures and 3×3 shifted for energies, which are extrapolated from a Gaussian smearing of 0.2 eV. Each energy had a search for lower electronic states. rev-vdW-DF2's also tested for a magnet, and the other methods have spin only where it found one. Each layer is the lowest that was found with every copy whole and touching the slab, and with no atom of the slab over about 1.8 Å from its site. It has to repeat with the cell, so an order that doesn't fit is missed. Copies may not come within bonding distance, of about 1.25 single bonds, except by metal, Si or B atoms, or as bare P. Nothing here tests a layer against breaking up, or against a compound of the film.", "known_errors": ["Against 9 binding energies of H, O and small molecules on Ru, Rh and Ir, derived from measurements, the mean absolute error was 0.33 eV (29% of the mean size) in rev-vdW-DF2, 0.49 (43%) in r²SCAN+rVV10, 0.33 (29%) in optB88-vdW and 0.29 (25%) in RPBE. In rev-vdW-DF2, all of them were too strong. RPBE's error is mostly that of NH₃ and two alkanes, which it binds too weakly or not at all. In rev-vdW-DF2, 7 differences between them of over 0.2 eV (0.61 on average) were 25% off, and 100% had the right sign. So rev-vdW-DF2 missed our pass mark (0.2 eV and 25%, with differences under 50% off and 85% right in sign). Trends between faces are barely tested. No measured case had a halogen, a precursor or a large ligand, or was on Mo or a compound.", "Against the 7 densest layers seen in vacuum on Ru and Rh, the mean absolute error was 0.10 of a layer (17% of the mean size) in rev-vdW-DF2, 0.14 (23%) in r²SCAN+rVV10, 0.10 (17%) in optB88-vdW and 0.08 (14%) in RPBE. Ours end where one more molecule binds by under 30 kT, partly at assumed temperatures, and Cl's and Br's were 56% and 31% too dense in rev-vdW-DF2, though slow sticking may limit the measured ones. Against 2 measured falls of binding with coverage on Ru, the mean absolute error was 0.18 eV (41% of the mean size) in rev-vdW-DF2, 0.15 (34%) in r²SCAN+rVV10, 0.18 (40%) in optB88-vdW and 0.07 (16%) in RPBE. So rev-vdW-DF2 met our pass mark (20% in the layers, and 0.2 eV and 50% in the falls). No measured case was of a large ligand, or on Mo or a compound.", "For 42 random fragments and faces, a search twice as long from another seed differed by 0.010 eV a copy on average over 216 counts (4% of their mean change with coverage), and 0.24 at worst, where no atom of the slab had moved by over 0.8 Å. Where one had, it was 0.037 eV a copy on average over 69 counts (11% of their mean change with coverage), and 0.23 at worst.", "In 54 random cases with no spin in the narrower cells, VASP's r²SCAN+rVV10 gave the changes in a copy's mean energy with coverage within 0.011 eV of this program's on average (2.4% of their mean size), and 0.05 eV at worst."], "search": "At each count the learned potential PET-MAD began 80 to 128 relaxations, of ordered and random arrangements and of changes to the lowest. Another learned potential also ranked the lowest, with short anneals. DFT relaxed up to 4 of each count, and a lower one may exist.", "reaction": "H2O(g) → OH* + 0.5 H2(g)", "how_to_read": "A further copy's energy is the mean for those added since the row before. Structures have z from the clean slab's highest atom. Distances between copies leave out H. Only the last listed copy vibrates, with everything else still, and it needn't be a typical one.", "clean_face_in_rev-vdW-DF2": {"sides_Å": [[10.84, 0.0], [-2.71, 12.91]], "repeats_of_its_smallest_cell": 6, "work_function_eV": 4.3, "highest_atoms_Å": "Ti 2.71 0.00 -1.28; Ti 8.13 0.00 -1.28; Ti 5.42 4.30 -1.28; Ti 0.00 4.30 -1.28; Ti 2.71 8.61 -1.28; Ti 8.13 8.61 -1.28; Al 5.42 0.00 -1.10; Al 0.00 0.00 -1.10; Al 8.13 4.30 -1.10; Al 2.71 4.30 -1.10; Al 5.42 8.61 -1.10; Al 0.00 8.61 -1.10; Al 4.06 2.15 0.00; Al 9.49 2.15 0.00; Al 6.78 6.46 0.00; Al 1.36 6.46 0.00; Al 4.07 10.76 0.00; Al -1.36 10.76 0.00; Al 6.78 2.15 0.00; Al 1.35 2.15 0.00; Al -1.36 6.46 0.00; Al 4.07 6.46 0.00; Al 6.78 10.76 0.00; Al 1.36 10.76 0.00"}, "layers": [{"copies": 1, "per_nm²": 0.7, "each_further_copy_eV": {"rev-vdW-DF2": -1.28, "r²SCAN+rVV10": -1.36, "optB88-vdW": -1.36, "RPBE": -0.93, "range": "0.43 eV, 35% of their mean size (0.08 eV without RPBE)", "signs": "agree"}, "in_rev-vdW-DF2": {"copies_by_their_bonds": {"O to 2 Al": 1}, "bonds_to_the_slab_Å": {"O–Al": "1.91"}, "mean_bader_charge_e": -0.96, "work_function_eV": 4.11, "largest_move_of_a_slab_atom_Å": 0.11, "the_last_copy's_wavenumbers_cm-1": "119 319 392 470 822 3571", "structure_Å": "O 0.00 6.56 1.34; H 0.00 7.29 1.99"}}, {"copies": 3, "per_nm²": 2.1, "each_further_copy_eV": {"rev-vdW-DF2": -1.34, "r²SCAN+rVV10": -1.44, "optB88-vdW": -1.43, "RPBE": -0.97, "range": "0.47 eV, 36% of their mean size (0.10 eV without RPBE)", "signs": "agree"}, "mean_of_all_copies_eV": {"rev-vdW-DF2": -1.32, "r²SCAN+rVV10": -1.42, "optB88-vdW": -1.41, "RPBE": -0.96}, "in_rev-vdW-DF2": {"copies_by_their_bonds": {"O to 2 Al": 3}, "bonds_to_the_slab_Å": {"O–Al": "1.90 to 1.92"}, "to_the_nearest_other_copy_Å": "2.91 to 4.26", "mean_bader_charge_e": -0.96, "work_function_eV": 3.82, "largest_move_of_a_slab_atom_Å": 0.15, "the_last_copy's_wavenumbers_cm-1": "120 350 407 493 822 3560", "structure_Å": "O 5.51 2.00 1.36; H 5.53 1.24 1.98; O 2.71 10.66 1.29; H 2.70 9.82 1.80; O 2.61 2.33 1.37; H 2.59 3.11 1.96"}}, {"copies": 6, "per_nm²": 4.3, "each_further_copy_eV": {"rev-vdW-DF2": -1.32, "r²SCAN+rVV10": -1.43, "optB88-vdW": -1.41, "RPBE": -0.92, "range": "0.51 eV, 40% of their mean size (0.11 eV without RPBE)", "signs": "agree"}, "mean_of_all_copies_eV": {"rev-vdW-DF2": -1.32, "r²SCAN+rVV10": -1.42, "optB88-vdW": -1.41, "RPBE": -0.94}, "in_rev-vdW-DF2": {"copies_by_their_bonds": {"O to 2 Al": 6}, "bonds_to_the_slab_Å": {"O–Al": "1.87 to 1.92"}, "to_the_nearest_other_copy_Å": "2.81 to 4.04", "mean_bader_charge_e": -0.96, "work_function_eV": 3.6, "largest_move_of_a_slab_atom_Å": 0.18, "the_last_copy's_wavenumbers_cm-1": "123 412 422 516 791 3565", "structure_Å": "O 0.00 6.36 1.30; H 0.00 5.52 1.80; O 5.42 2.25 1.30; H 5.42 3.09 1.80; O 8.13 11.15 1.36; H 8.14 12.02 1.80; O 0.00 10.39 1.37; H 0.01 9.55 1.86; O 2.71 11.13 1.37; H 2.70 11.98 1.86; O 5.42 10.37 1.36; H 5.41 9.50 1.80"}}, {"copies": 9, "per_nm²": 6.4, "mean_of_all_copies_eV": {"rev-vdW-DF2": -1.36, "r²SCAN+rVV10": -1.45, "optB88-vdW": -1.46, "RPBE": -0.94}, "in_rev-vdW-DF2": {"copies_by_their_bonds": {"O to 2 Al": 8, "O to 1 Al": 1}, "bonds_to_the_slab_Å": {"O–Al": "1.83 to 1.94"}, "to_the_nearest_other_copy_Å": "2.60 to 4.43", "work_function_eV": 3.4, "largest_move_of_a_slab_atom_Å": 1.15, "the_last_copy_is_bonded": "O to 2 Al", "the_last_copy's_wavenumbers_cm-1": "97 340 389 520 839 3392", "structure_Å": "O 2.64 1.96 1.18; H 2.71 1.02 1.47; O 0.03 6.84 1.47; H 0.32 7.74 1.72; O 5.45 1.68 1.48; H 5.25 0.72 1.44; O 8.14 6.02 1.36; H 8.15 5.08 1.64; O 2.71 6.09 1.44; H 3.14 5.34 1.95; O 8.18 2.39 1.39; H 8.18 1.70 2.08; O 4.24 4.11 2.24; H 4.39 3.76 3.13; O 5.37 5.96 0.80; H 5.22 5.29 1.54; O 8.13 10.45 1.20; H 8.12 9.49 1.45"}}, {"copies": 12, "per_nm²": 8.6, "mean_of_all_copies_eV": {"rev-vdW-DF2": -1.38, "r²SCAN+rVV10": -1.46, "optB88-vdW": -1.49, "RPBE": -0.97}, "in_rev-vdW-DF2": {"copies_by_their_bonds": {"O to 2 Al": 9, "O to 1 Al": 2, "O to 2 Al and 1 Ti": 1}, "bonds_to_the_slab_Å": {"O–Al": "1.80 to 2.03", "O–Ti": "2.12"}, "to_the_nearest_other_copy_Å": "2.54 to 2.94", "mean_bader_charge_e": -0.93, "work_function_eV": 3.07, "largest_move_of_a_slab_atom_Å": 1.55, "the_last_copy_is_bonded": "O to 2 Al", "the_last_copy's_wavenumbers_cm-1": "195 373 462 894 1007 3040", "structure_Å": "O -1.99 8.64 2.44; H -1.50 8.62 3.27; O 2.66 6.31 1.27; H 2.62 6.96 1.99; O 8.18 10.76 1.20; H 8.36 9.95 1.82; O 5.58 6.57 1.51; H 5.81 5.90 2.18; O 2.68 1.95 1.21; H 2.70 1.03 1.54; O 4.21 8.23 0.03; H 4.39 8.82 0.81; O 4.00 12.81 2.56; H 4.77 13.29 2.92; O 5.37 10.40 1.51; H 5.65 10.19 2.42; O 2.64 10.93 1.34; H 2.33 11.14 2.24; O 0.02 6.76 1.54; H -0.07 6.01 2.16; O 8.24 5.99 1.48; H 8.66 5.12 1.27; O 5.62 2.11 1.46; H 5.79 1.29 2.01"}}, {"copies": 15, "per_nm²": 10.7, "mean_of_all_copies_eV": {"rev-vdW-DF2": -1.44, "r²SCAN+rVV10": -1.52, "optB88-vdW": -1.55, "RPBE": -1.0}, "in_rev-vdW-DF2": {"copies_by_their_bonds": {"O to 2 Al": 10, "O to 1 Al": 3, "O to 2 Al and 1 Ti": 2}, "bonds_to_the_slab_Å": {"O–Al": "1.79 to 2.03", "O–Ti": "2.15 to 2.28"}, "to_the_nearest_other_copy_Å": "2.46 to 2.83", "mean_bader_charge_e": -0.91, "work_function_eV": 3.06, "largest_move_of_a_slab_atom_Å": 1.7, "the_last_copy_is_bonded": "O to 2 Al", "the_last_copy's_wavenumbers_cm-1": "232 457 481 790 1005 3240", "structure_Å": "O -2.72 7.11 0.46; H -2.78 7.71 1.23; O 2.72 6.49 1.21; H 2.83 5.78 1.91; O 0.01 1.75 1.32; H 0.02 0.81 1.58; O 3.95 4.56 2.52; H 3.62 4.11 3.31; O 8.07 2.24 1.22; H 7.94 1.42 1.82; O 5.56 6.58 1.69; H 5.17 5.98 2.38; O 2.73 2.36 1.35; H 2.95 1.50 1.79; O 4.30 8.36 0.04; H 4.63 8.92 0.81; O 2.68 10.96 1.37; H 2.62 9.99 1.22; O 4.68 12.87 2.38; H 4.07 12.92 3.13; O 5.45 10.28 1.48; H 5.73 10.19 2.41; O 1.09 13.00 2.27; H 0.99 12.63 3.16; O -0.08 6.68 1.57; H -0.25 7.57 1.92; O 8.16 5.07 1.83; H 8.16 4.10 1.99; O 5.41 2.19 1.63; H 5.03 1.34 1.97"}}, {"copies": 18, "per_nm²": 12.9, "mean_of_all_copies_eV": {"rev-vdW-DF2": -1.45, "r²SCAN+rVV10": -1.54, "optB88-vdW": -1.57, "RPBE": -1.0}, "in_rev-vdW-DF2": {"copies_by_their_bonds": {"O to 2 Al": 12, "O to 1 Al": 5, "O to 2 Al and 1 Ti": 1}, "bonds_to_the_slab_Å": {"O–Al": "1.80 to 1.98", "O–Ti": "2.08"}, "to_the_nearest_other_copy_Å": "2.57 to 2.79", "mean_bader_charge_e": -0.9, "work_function_eV": 2.88, "largest_move_of_a_slab_atom_Å": 1.71, "the_last_copy_is_bonded": "O to 2 Al", "the_last_copy's_wavenumbers_cm-1": "215 403 488 724 835 3485", "structure_Å": "O 2.69 6.49 1.21; H 2.84 5.78 1.91; O 4.20 8.38 -0.02; H 4.52 8.91 0.77; O 4.00 4.60 2.47; H 3.83 4.16 3.32; O 9.50 4.09 2.18; H 9.66 3.70 3.06; O -1.49 8.70 2.41; H -1.68 8.31 3.28; O 8.17 1.82 0.80; H 8.00 1.18 1.59; O -0.07 6.40 1.34; H -0.34 5.50 1.71; O 8.12 10.65 1.10; H 8.31 9.90 1.74; O 2.77 2.37 1.26; H 3.01 1.55 1.78; O 2.70 11.03 1.45; H 2.59 10.06 1.38; O 5.35 10.24 1.44; H 5.65 10.13 2.36; O 1.23 13.19 2.37; H 1.04 12.84 3.25; O 0.04 1.76 1.45; H -0.20 0.81 1.45; O 4.73 12.85 2.41; H 4.06 13.07 3.07; O -0.07 10.76 1.56; H -0.28 9.99 2.16; O 8.11 6.25 1.69; H 8.48 5.36 1.97; O 5.53 2.29 1.62; H 5.14 1.46 2.02; O 5.50 6.71 1.43; H 5.44 6.02 2.13"}}, {"copies": 21, "per_nm²": 15.0, "mean_of_all_copies_eV": {"rev-vdW-DF2": -1.38, "r²SCAN+rVV10": -1.48, "optB88-vdW": -1.5, "RPBE": -0.91}, "in_rev-vdW-DF2": {"copies_by_their_bonds": {"O to 2 Al": 12, "O to 1 Al": 6, "O to 2 Al and 1 Ti": 3}, "bonds_to_the_slab_Å": {"O–Al": "1.80 to 2.00", "O–Ti": "2.08 to 2.16"}, "to_the_nearest_other_copy_Å": "2.31 to 2.73", "mean_bader_charge_e": -0.9, "work_function_eV": 2.56, "largest_move_of_a_slab_atom_Å": 1.79, "the_last_copy_is_bonded": "O to 2 Al", "the_last_copy's_wavenumbers_cm-1": "237 388 507 575 881 3558", "structure_Å": "O 2.65 6.37 1.29; H 2.90 5.65 1.95; O 4.14 8.43 0.01; H 4.35 8.90 0.85; O 3.94 4.46 2.48; H 3.60 4.08 3.31; O 9.71 4.34 2.18; H 9.63 4.05 3.10; O 5.19 1.87 1.61; H 4.75 1.10 2.05; O -1.92 8.74 2.66; H -2.24 8.26 3.44; O 8.00 2.24 1.24; H 8.01 1.42 1.84; O -0.18 6.80 1.51; H -0.30 5.85 1.78; O 8.19 10.93 1.53; H 8.43 10.18 2.17; O 2.49 2.29 1.46; H 2.71 1.42 1.92; O 1.73 8.79 2.23; H 1.84 8.43 3.13; O 2.65 11.15 1.50; H 2.48 10.22 1.86; O 5.40 10.44 1.42; H 5.67 10.60 2.35; O 0.82 13.05 2.44; H 0.55 12.55 3.23; O -0.19 1.68 1.43; H 0.11 1.59 2.35; O 4.79 12.86 2.38; H 4.12 13.07 3.05; O 6.86 12.48 0.03; H 7.10 13.02 0.83; O -0.01 10.62 1.56; H 0.40 9.82 1.98; O 7.97 6.27 1.62; H 8.52 5.46 1.83; O 5.86 3.85 0.61; H 6.48 4.25 1.26; O 5.40 6.52 1.12; H 5.34 5.98 1.93"}}, {"copies": 24, "per_nm²": 17.1, "mean_of_all_copies_eV": {"rev-vdW-DF2": -1.29, "r²SCAN+rVV10": -1.38, "optB88-vdW": -1.41, "RPBE": -0.79}, "in_rev-vdW-DF2": {"copies_by_their_bonds": {"O to 2 Al": 13, "O to 2 Al and 1 Ti": 6, "O to 1 Al": 4, "O to 1 Al and 1 Ti": 1}, "bonds_to_the_slab_Å": {"O–Al": "1.82 to 2.01", "O–Ti": "2.08 to 2.31"}, "to_the_nearest_other_copy_Å": "2.38 to 2.75", "copies_under_a_slab_atom": 1, "mean_bader_charge_e": -0.92, "work_function_eV": 2.08, "largest_move_of_a_slab_atom_Å": 1.74, "the_last_copy_is_bonded": "O to 2 Al", "the_last_copy's_wavenumbers_cm-1": "213 417 496 587 901 3382", "structure_Å": "O 1.05 0.05 0.00; H 0.77 -0.71 0.58; O 2.45 2.27 1.63; H 2.79 2.91 2.28; O 8.88 -0.17 2.64; H 8.72 0.29 3.48; O 9.31 4.77 0.03; H 9.23 4.28 0.88; O 7.90 10.97 1.31; H 7.62 11.33 2.18; O 3.47 0.03 0.85; H 2.69 0.09 1.43; O 6.41 4.30 2.60; H 6.80 4.62 3.43; O -0.27 10.56 1.63; H 0.04 10.30 2.52; O 2.66 6.45 1.49; H 2.65 7.21 2.14; O -0.07 6.88 1.27; H -0.33 6.90 2.22; O 5.22 10.55 1.59; H 5.30 11.33 2.22; O 6.42 0.31 0.03; H 6.24 -0.24 0.83; O 8.10 6.29 1.65; H 8.08 7.12 2.21; O 5.23 2.21 1.34; H 5.34 2.95 1.99; O -2.04 8.64 2.62; H -2.44 9.12 3.36; O 6.54 9.02 -0.01; H 6.34 8.40 0.77; O 2.51 11.02 1.46; H 2.36 11.39 2.36; O 4.74 5.09 0.61; H 4.09 4.32 0.43; O 5.57 7.14 1.50; H 5.19 7.42 2.36; O 1.14 9.05 0.05; H 0.95 8.43 0.80; O 3.38 8.64 2.65; H 3.33 9.07 3.52; O -0.23 1.78 1.86; H 0.27 1.25 2.51; O 0.79 4.39 2.04; H 0.94 4.45 3.01; O 7.96 2.27 1.40; H 7.66 2.80 2.18"}}], "denser_layers": "With 27 copies DFT's relaxations left no such layer: two copies came within bonding distance (5 starts); one of the slab's atoms left its site (1 start). So the last row is where the search ended, and a real layer may saturate before or after it.", "unevenness": "In rev-vdW-DF2 these counts lie above patches of a thinner and a denser layer: 3 (0.38 eV a cell), 6 (0.76 eV a cell), 9 (0.79 eV a cell), 12 (0.80 eV a cell). Either the copies gather into islands, or the denser layer rebuilds the face, or the cell or the search missed a lower arrangement.", "lower_structures": ["In rev-vdW-DF2, with 24 in the cell, a start in which two copies came within bonding distance ended 2.12 eV a cell lower, so that layer is at best metastable."], "whether_the_methods_agree_on_further_copies": {"margin_eV": 0.05, "on_each_member's_sign": {"agree": 3, "disagree": 0}, "on_each_pair's_order": {"agree": 0, "disagree": 0, "too_close_to_tell": 3}}, "doubts": ["Some of these results are doubtful; see the notes after them."], "notes_on_the_results": {"doubts": ["With 9, 12, 15, 18, 21, 24 in the cell, atoms of the slab move by up to 1.8 Å, which the listed structures don't show. So those energies include a lifting of atoms or a rebuilding of the face, which wasn't searched for itself. They can lie several eV a cell above the lowest, so no further copy's energy is listed between such a row and the next."]}, "run_times": ["a search for a fragment's layers with the learned potential PET-MAD (144 atoms): 8,202 s on 16 vCPUs (AMD EPYC).", "anneals by molecular dynamics, and relaxations with a learned potential, and not DFT, 10 runs (86 to 138 atoms): 124 to 148 s each on one shared H100.", "relaxations with a learned potential, and not DFT, 10 runs (86 to 138 atoms): 1 to 5 s each on one shared H100.", "rev-vdW-DF2 relaxation of a slab in our DFT code, 42 runs (84 to 138 atoms): 22 to 590 s each on 16 vCPUs (AMD EPYC, Intel Xeon).", "rev-vdW-DF2 single point on a slab in our DFT code, with a search for lower electronic states, 11 runs (84 to 132 atoms): 16 to 328 s each on 16 vCPUs (AMD EPYC).", "r²SCAN+rVV10 single point on a slab in our DFT code, with a search for lower electronic states, 10 runs (84 to 132 atoms): 86 to 166 s each on 16 vCPUs (AMD EPYC).", "optB88-vdW single point on a slab in our DFT code, with a search for lower electronic states, 10 runs (84 to 132 atoms): 23 to 79 s each on 16 vCPUs (AMD EPYC).", "RPBE single point on a slab in our DFT code, with a search for lower electronic states, 10 runs (84 to 132 atoms): 21 to 51 s each on 16 vCPUs (AMD EPYC).", "rev-vdW-DF2 force constants of an adsorbate by finite differences in our DFT code, 9 runs (86 to 132 atoms): 119 to 220 s each on 16 vCPUs (AMD EPYC, Intel Xeon)."]}